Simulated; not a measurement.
{"formula": "YIn", "space_group": "P4/mmm", "property": "magnetic moments under pressure", "method": {"name": "r²SCAN, from cells of slightly less and more volume with the shape and atoms relaxed, at 0 K", "program": "dft", "known_error": "In our tests of r²SCAN on three strongly magnetic metals, the net moment's fall with pressure was within 12% of the measured one in two of them, but three times too small in YFe₂, and in 29 crystals whose d ln m/d ln V was 1 or more, another meta-GGA found no magnetic order in half, and typically differed by a factor of two in the rest."}, "caution": "The crystal's structure or ground state is in some doubt; see the notes after the results.", "structure": {"cell": {"a": 3.467, "c": 4.386}, "sites": [["Y", "1a", 0, 0, 0], ["In", "1d", 0.5, 0.5, 0.5]], "relaxed_in": "r²SCAN", "starting_structure": "a calculated one from the Materials Project"}, "values": {"log_moment_slope_with_log_volume": -0.12, "hydrostatic_bulk_modulus_GPa": 60.3}, "ground_state": {"method": "r²SCAN", "program": "dft", "energy_above_hull_meV_per_atom": 8, "magnetic_order": "antiferromagnetic"}, "notes_on_the_results": {"notes": ["With 2% less and more volume (steps of 0.02 in ln V), and the shape and atoms relaxed, in the same magnetic order, the pressure changes by +1.26 and −1.16 GPa, which is a bulk modulus of 60.3 GPa. Each 1% of volume changes a by 0.40% and c by 0.20%.", "The integral of the spin density's size, which is 0.19 μB per atom, changes by +0.21% when squeezed and by −0.26% when stretched, so d ln m/d ln V is −0.12.", "The remaining notes are on the crystal's structure and ground state.", "The crystal lies 8 meV per atom above another structure of this formula, one built by analogy with a form of YAl, in space group Cmcm.", "DFT often gives a metal weak moments that the real one lacks, so this one's may not be real."]}, "run_times": {"this_property": ["r²SCAN relaxation in a fixed cell, 5 runs (4 atoms, 1,960 k-points, spin-polarised, 1 step): 8 to 13 s each on 16 vCPUs, summing to 50 s."]}}